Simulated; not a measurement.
{"material": "amorphous Zr₀.₆Zn₀.₄O₁.₆ on GaN", "family": "amorphous insulators on GaN and silicon carbide", "design": {"channel": "GaN", "host": "Zr", "guest": "Zn", "share": 0.4, "nitrogen": 0}, "what": "one periodic stack of amorphous Zr₀.₆Zn₀.₄O₁.₆ and GaN(0001), with two interfaces", "formula": "Ga120Zn18Zr27H18N120O81", "method": "Quenched from the melt with the learned potential PET-MAD, and partly relaxed in r²SCAN with the channel's inner planes held. The barriers use this stack's line-up, HSE06 edges for the channel, and dielectric-dependent PBE0 edges for the vibrating glass. The channel is two mirrored halves, whose backs are capped with hydrogen and face each other across a gap.", "check_against_measurements": {"summary": "Barriers for holes were compared with 18 photoemission values from three groups, mostly of simple oxides on GaN. A change of insulator within one group's values was 0.63 eV off, against 1.03 eV for predicting no change, but among the metal oxides alone it was hardly better than predicting no change. Barriers for electrons failed the same check (1.6 eV off, no better than no change), and oxynitrides, the interface's own dipole and the other properties are unchecked.", "properties": {"barrier for holes": {"bar": "missed, with an error in a change of 0.63 eV, where 0.5 was allowed and predicting no change gives 1.03", "least_change_taken_as_resolved": "0.65 eV"}}, "failed": {"barrier for electrons": "an error in a change of 1.63 eV, against a bar of 0.50 and 1.60 for predicting no change"}}, "known_limit": "Against 12 measured cases on GaN and SiC, ten of this method's conduction edges were within about 0.8 eV, as often high as low. MgO's was about 3 eV too low, and that of an oxide of Al and Ti 1.5 eV too high. So a change in the barrier for electrons between insulators was no better than predicting none.", "caveats": ["By our own rule, a cell is partly crystallised if its cations' strongest Bragg peak is over half a perfect crystal's. Glassy ones have 0.15 to 0.4 of it, and some lie between.", "The hybrid's gaps of these glasses can miss those of real films by about 2 eV either way. Silica's is 9.9 eV against a measured 8.9 (Afanas'ev and Stesmans, 2000), and MgO's barriers on GaN are 2.3 eV for holes and 0.1 for electrons, against a measured 1.2 and 2.8 (Supardan and colleagues, 2019)."], "against_photoemission": "This very pair wasn't compared. In the check's ZrO₂ on GaN, the insulator's conduction edge over the channel's valence edge is 0.32 eV below one group's measured value, and the barrier for holes is 0.75 eV above one group's measured value. This design may miss by another amount.", "quench_ps": 13.8, "partly_crystallised": false, "strongest_bragg_peak_of_the_cations": 0.287, "barriers_ev": {"electrons": 1.185, "holes": 0.947}, "r2scan_gap_at_one_k_point_ev": 2.093, "largest_force_left_ev_angstrom": 0.086, "structure_from_learned_potential": {"lattice_angstrom": [[9.567, 5.524, 0.0], [-9.567, 5.524, 0.0], [0.0, 0.0, 46.964]], "sites_fractional": [["Ga", 0.9933, 0.4952, 0.5977], ["Ga", 0.1662, 0.8295, 0.5971], ["Ga", 0.9993, 0.996, 0.5955], ["Ga", 0.1611, 0.328, 0.5956], ["Ga", 0.3326, 0.6616, 0.5984], ["Ga", 0.3296, 0.1632, 0.5973], ["Ga", 0.4981, 0.4969, 0.597], ["Ga", 0.6646, 0.8289, 0.5985], ["Ga", 0.4952, 0.9948, 0.598], ["Ga", 0.6658, 0.3316, 0.5963], ["Ga", 0.8352, 0.6669, 0.5976], ["Ga", 0.8257, 0.1628, 0.5959], ["N", 0.1648, 0.6605, 0.5846], ["N", 0.3319, 0.9973, 0.5838], ["N", 0.1647, 0.164, 0.5829], ["N", 0.3306, 0.4955, 0.5838], ["N", 0.4981, 0.8285, 0.5844], ["N", 0.4975, 0.3305, 0.5838], ["N", 0.6661, 0.6646, 0.5844], ["N", 0.8294, 0.9957, 0.5839], ["N", 0.6596, 0.1618, 0.5833], ["N", 0.8314, 0.4996, 0.5835], ["N", 0.0014, 0.8311, 0.5828], ["N", 0.9933, 0.3297, 0.5832], ["Ga", 0.1666, 0.6657, 0.5426], ["Ga", 0.3334, 0.9997, 0.5423], ["Ga", 0.1668, 0.1664, 0.5417], ["Ga", 0.3333, 0.4999, 0.5421], ["Ga", 0.4999, 0.8326, 0.5426], ["Ga", 0.4995, 0.3329, 0.5422], ["Ga", 0.667, 0.6668, 0.5425], ["Ga", 0.8325, 0.9991, 0.5422], ["Ga", 0.6653, 0.1658, 0.5419], ["Ga", 0.8335, 0.5004, 0.5421], ["Ga", 0.0004, 0.8329, 0.5418], ["Ga", 0.999, 0.3332, 0.5419], ["N", 0.0, 0.5, 0.5285], ["N", 0.1667, 0.8333, 0.5285], ["N", 0.0, 0.0, 0.5285], ["N", 0.1667, 0.3333, 0.5285], ["N", 0.3333, 0.6667, 0.5285], ["N", 0.3333, 0.1667, 0.5285], ["N", 0.5, 0.5, 0.5285], ["N", 0.6667, 0.8333, 0.5285], ["N", 0.5, 0.0, 0.5285], ["N", 0.6667, 0.3333, 0.5285], ["N", 0.8333, 0.6667, 0.5285], ["N", 0.8333, 0.1667, 0.5285], ["Ga", 0.0, 0.5, 0.4868], ["Ga", 0.1667, 0.8333, 0.4868], ["Ga", 0.0, 0.0, 0.4868], ["Ga", 0.1667, 0.3333, 0.4868], ["Ga", 0.3333, 0.6667, 0.4868], ["Ga", 0.3333, 0.1667, 0.4868], ["Ga", 0.5, 0.5, 0.4868], ["Ga", 0.6667, 0.8333, 0.4868], ["Ga", 0.5, 0.0, 0.4868], ["Ga", 0.6667, 0.3333, 0.4868], ["Ga", 0.8333, 0.6667, 0.4868], ["Ga", 0.8333, 0.1667, 0.4868], ["N", 0.1667, 0.6667, 0.4732], ["N", 0.3333, 1.0, 0.4732], ["N", 0.1667, 0.1667, 0.4732], ["N", 0.3333, 0.5, 0.4732], ["N", 0.5, 0.8333, 0.4732], ["N", 0.5, 0.3333, 0.4732], ["N", 0.6667, 0.6667, 0.4732], ["N", 0.8333, 1.0, 0.4732], ["N", 0.6667, 0.1667, 0.4732], ["N", 0.8333, 0.5, 0.4732], ["N", 0.0, 0.8333, 0.4732], ["N", 1.0, 0.3333, 0.4732], ["Ga", 0.1667, 0.6667, 0.4315], ["Ga", 0.3333, 1.0, 0.4315], ["Ga", 0.1667, 0.1667, 0.4315], ["Ga", 0.3333, 0.5, 0.4315], ["Ga", 0.5, 0.8333, 0.4315], ["Ga", 0.5, 0.3333, 0.4315], ["Ga", 0.6667, 0.6667, 0.4315], ["Ga", 0.8333, 1.0, 0.4315], ["Ga", 0.6667, 0.1667, 0.4315], ["Ga", 0.8333, 0.5, 0.4315], ["Ga", 0.0, 0.8333, 0.4315], ["Ga", 1.0, 0.3333, 0.4315], ["N", 0.0, 0.5, 0.4179], ["N", 0.1667, 0.8333, 0.4179], ["N", 0.0, 0.0, 0.4179], ["N", 0.1667, 0.3333, 0.4179], ["N", 0.3333, 0.6667, 0.4179], ["N", 0.3333, 0.1667, 0.4179], ["N", 0.5, 0.5, 0.4179], ["N", 0.6667, 0.8333, 0.4179], ["N", 0.5, 0.0, 0.4179], ["N", 0.6667, 0.3333, 0.4179], ["N", 0.8333, 0.6667, 0.4179], ["N", 0.8333, 0.1667, 0.4179], ["Ga", 0.0, 0.5, 0.3762], ["Ga", 0.1667, 0.8333, 0.3762], ["Ga", 0.0, 0.0, 0.3762], ["Ga", 0.1667, 0.3333, 0.3762], ["Ga", 0.3333, 0.6667, 0.3762], ["Ga", 0.3333, 0.1667, 0.3762], ["Ga", 0.5, 0.5, 0.3762], ["Ga", 0.6667, 0.8333, 0.3762], ["Ga", 0.5, 0.0, 0.3762], ["Ga", 0.6667, 0.3333, 0.3762], ["Ga", 0.8333, 0.6667, 0.3762], ["Ga", 0.8333, 0.1667, 0.3762], ["N", 0.1667, 0.6667, 0.3626], ["N", 0.3333, 1.0, 0.3626], ["N", 0.1667, 0.1667, 0.3626], ["N", 0.3333, 0.5, 0.3626], ["N", 0.5, 0.8333, 0.3626], ["N", 0.5, 0.3333, 0.3626], ["N", 0.6667, 0.6667, 0.3626], ["N", 0.8333, 1.0, 0.3626], ["N", 0.6667, 0.1667, 0.3626], ["N", 0.8333, 0.5, 0.3626], ["N", 0.0, 0.8333, 0.3626], ["N", 1.0, 0.3333, 0.3626], ["H", 0.3333, 1.0, 0.3409], ["H", 0.1667, 0.1667, 0.3409], ["H", 0.3333, 0.5, 0.3409], ["H", 0.5, 0.8333, 0.3409], ["H", 0.6667, 0.6667, 0.3409], ["H", 0.6667, 0.1667, 0.3409], ["H", 0.8333, 0.5, 0.3409], ["H", 0.0, 0.8333, 0.3409], ["H", 1.0, 0.3333, 0.3409], ["Ga", 0.0009, 0.5015, 0.0007], ["Ga", 0.1711, 0.8364, 0.0], ["Ga", 0.0031, 0.0016, 0.0004], ["Ga", 0.1686, 0.3364, 0.0008], ["Ga", 0.3372, 0.6704, 0.997], ["Ga", 0.3339, 0.1717, 1.0], ["Ga", 0.5092, 0.5056, 0.9987], ["Ga", 0.6695, 0.835, 0.9992], ["Ga", 0.5047, 0.0047, 0.9981], ["Ga", 0.6711, 0.3363, 0.0003], ["Ga", 0.8404, 0.6718, 0.0017], ["Ga", 0.8346, 0.1673, 0.0012], ["N", 0.1712, 0.6696, 0.0133], ["N", 0.3376, 0.0047, 0.0127], ["N", 0.1677, 0.1689, 0.0142], ["N", 0.3393, 0.5046, 0.012], ["N", 0.5017, 0.8368, 0.0122], ["N", 0.503, 0.3361, 0.013], ["N", 0.6714, 0.6699, 0.0139], ["N", 0.8354, 0.0004, 0.0137], ["N", 0.6684, 0.1684, 0.0137], ["N", 0.8356, 0.5024, 0.0144], ["N", 0.0071, 0.8385, 0.0142], ["N", 0.0015, 0.3351, 0.014], ["Ga", 0.168, 0.6673, 0.0548], ["Ga", 0.3343, 0.0007, 0.0547], ["Ga", 0.1668, 0.1668, 0.0554], ["Ga", 0.3347, 0.5014, 0.0544], ["Ga", 0.4998, 0.8337, 0.0542], ["Ga", 0.5004, 0.334, 0.0549], ["Ga", 0.6669, 0.667, 0.0552], ["Ga", 0.8333, 0.9995, 0.0552], ["Ga", 0.6664, 0.1665, 0.0552], ["Ga", 0.8337, 0.5001, 0.0556], ["Ga", 0.0014, 0.8343, 0.0555], ["Ga", 0.0002, 0.3336, 0.0554], ["N", 0.0, 0.5, 0.0689], ["N", 0.1667, 0.8333, 0.0689], ["N", 0.0, 0.0, 0.0689], ["N", 0.1667, 0.3333, 0.0689], ["N", 0.3333, 0.6667, 0.0689], ["N", 0.3333, 0.1667, 0.0689], ["N", 0.5, 0.5, 0.0689], ["N", 0.6667, 0.8333, 0.0689], ["N", 0.5, 0.0, 0.0689], ["N", 0.6667, 0.3333, 0.0689], ["N", 0.8333, 0.6667, 0.0689], ["N", 0.8333, 0.1667, 0.0689], ["Ga", 0.0, 0.5, 0.1106], ["Ga", 0.1667, 0.8333, 0.1106], ["Ga", 0.0, 0.0, 0.1106], ["Ga", 0.1667, 0.3333, 0.1106], ["Ga", 0.3333, 0.6667, 0.1106], ["Ga", 0.3333, 0.1667, 0.1106], ["Ga", 0.5, 0.5, 0.1106], ["Ga", 0.6667, 0.8333, 0.1106], ["Ga", 0.5, 0.0, 0.1106], ["Ga", 0.6667, 0.3333, 0.1106], ["Ga", 0.8333, 0.6667, 0.1106], ["Ga", 0.8333, 0.1667, 0.1106], ["N", 0.1667, 0.6667, 0.1242], ["N", 0.3333, 1.0, 0.1242], ["N", 0.1667, 0.1667, 0.1242], ["N", 0.3333, 0.5, 0.1242], ["N", 0.5, 0.8333, 0.1242], ["N", 0.5, 0.3333, 0.1242], ["N", 0.6667, 0.6667, 0.1242], ["N", 0.8333, 1.0, 0.1242], ["N", 0.6667, 0.1667, 0.1242], ["N", 0.8333, 0.5, 0.1242], ["N", 0.0, 0.8333, 0.1242], ["N", 1.0, 0.3333, 0.1242], ["Ga", 0.1667, 0.6667, 0.1659], ["Ga", 0.3333, 1.0, 0.1659], ["Ga", 0.1667, 0.1667, 0.1659], ["Ga", 0.3333, 0.5, 0.1659], ["Ga", 0.5, 0.8333, 0.1659], ["Ga", 0.5, 0.3333, 0.1659], ["Ga", 0.6667, 0.6667, 0.1659], ["Ga", 0.8333, 1.0, 0.1659], ["Ga", 0.6667, 0.1667, 0.1659], ["Ga", 0.8333, 0.5, 0.1659], ["Ga", 0.0, 0.8333, 0.1659], ["Ga", 1.0, 0.3333, 0.1659], ["N", 0.0, 0.5, 0.1795], ["N", 0.1667, 0.8333, 0.1795], ["N", 0.0, 0.0, 0.1795], ["N", 0.1667, 0.3333, 0.1795], ["N", 0.3333, 0.6667, 0.1795], ["N", 0.3333, 0.1667, 0.1795], ["N", 0.5, 0.5, 0.1795], ["N", 0.6667, 0.8333, 0.1795], ["N", 0.5, 0.0, 0.1795], ["N", 0.6667, 0.3333, 0.1795], ["N", 0.8333, 0.6667, 0.1795], ["N", 0.8333, 0.1667, 0.1795], ["Ga", 0.0, 0.5, 0.2212], ["Ga", 0.1667, 0.8333, 0.2212], ["Ga", 0.0, 0.0, 0.2212], ["Ga", 0.1667, 0.3333, 0.2212], ["Ga", 0.3333, 0.6667, 0.2212], ["Ga", 0.3333, 0.1667, 0.2212], ["Ga", 0.5, 0.5, 0.2212], ["Ga", 0.6667, 0.8333, 0.2212], ["Ga", 0.5, 0.0, 0.2212], ["Ga", 0.6667, 0.3333, 0.2212], ["Ga", 0.8333, 0.6667, 0.2212], ["Ga", 0.8333, 0.1667, 0.2212], ["N", 0.1667, 0.6667, 0.2348], ["N", 0.3333, 1.0, 0.2348], ["N", 0.1667, 0.1667, 0.2348], ["N", 0.3333, 0.5, 0.2348], ["N", 0.5, 0.8333, 0.2348], ["N", 0.5, 0.3333, 0.2348], ["N", 0.6667, 0.6667, 0.2348], ["N", 0.8333, 1.0, 0.2348], ["N", 0.6667, 0.1667, 0.2348], ["N", 0.8333, 0.5, 0.2348], ["N", 0.0, 0.8333, 0.2348], ["N", 1.0, 0.3333, 0.2348], ["H", 0.3333, 1.0, 0.2566], ["H", 0.1667, 0.1667, 0.2566], ["H", 0.3333, 0.5, 0.2566], ["H", 0.5, 0.8333, 0.2566], ["H", 0.6667, 0.6667, 0.2566], ["H", 0.6667, 0.1667, 0.2566], ["H", 0.8333, 0.5, 0.2566], ["H", 0.0, 0.8333, 0.2566], ["H", 1.0, 0.3333, 0.2566], ["O", 0.1132, 0.2407, 0.7916], ["Zr", 0.4385, 0.7146, 0.7266], ["O", 0.9228, 0.6105, 0.7933], ["O", 0.5009, 0.1926, 0.9193], ["Zr", 0.0517, 0.5616, 0.7204], ["Zn", 0.7766, 0.6098, 0.7178], ["Zr", 0.1801, 0.1428, 0.8747], ["O", 0.7152, 0.3418, 0.8485], ["Zr", 0.6886, 0.1657, 0.8272], ["O", 0.0735, 0.2611, 0.7324], ["O", 0.1273, 0.3198, 0.6344], ["Zr", 0.973, 0.2712, 0.7676], ["O", 0.8728, 0.2476, 0.8553], ["Zr", 0.3256, 0.9869, 0.8174], ["O", 0.8654, 0.6976, 0.636], ["O", 0.0233, 0.7202, 0.9119], ["Zr", 0.7903, 0.3557, 0.6695], ["Zn", 0.9756, 0.1505, 0.6491], ["Zn", 0.8035, 0.4447, 0.7724], ["Zr", 0.8017, 0.0512, 0.8833], ["O", 0.2395, 0.5839, 0.7355], ["O", 0.6325, 0.0922, 0.8933], ["O", 0.5282, 0.5068, 0.9589], ["O", 0.8847, 0.2225, 0.9106], ["O", 0.8742, 0.5374, 0.6923], ["O", 0.8391, 0.1419, 0.8024], ["O", 0.8719, 0.8836, 0.7917], ["O", 0.3271, 0.6741, 0.9573], ["Zr", 0.5047, 0.6244, 0.6673], ["Zn", 0.4909, 0.1336, 0.7008], ["O", 0.5058, 0.1064, 0.7407], ["O", 0.5714, 0.8504, 0.7543], ["O", 0.4953, 0.9686, 0.6374], ["O", 0.5002, 0.5856, 0.7177], ["O", 0.9202, 0.4019, 0.7451], ["O", 0.6171, 0.8558, 0.899], ["O", 0.3541, 0.298, 0.7411], ["Zn", 0.7725, 0.8887, 0.7565], ["O", 0.3258, 0.8652, 0.9021], ["O", 0.1087, 0.5223, 0.903], ["O", 0.5719, 0.3295, 0.6882], ["O", 0.5108, 0.994, 0.8009], ["Zr", 0.0012, 0.1677, 0.9381], ["O", 0.3167, 0.9761, 0.6891], ["Zn", 0.2001, 0.999, 0.6568], ["O", 0.863, 0.6854, 0.9629], ["Zr", 0.5715, 0.6972, 0.9283], ["Zn", 0.1617, 0.9179, 0.7173], ["Zn", 0.2619, 0.3891, 0.7227], ["O", 0.988, 0.6293, 0.8562], ["O", 0.6581, 0.8171, 0.9607], ["O", 0.806, 0.091, 0.7458], ["O", 0.9986, 0.9977, 0.6348], ["O", 0.6806, 0.1548, 0.6867], ["Zr", 0.0802, 0.6237, 0.8188], ["O", 0.1602, 0.3187, 0.9616], ["O", 0.3948, 0.5147, 0.9137], ["O", 0.9749, 0.353, 0.6851], ["Zr", 0.6966, 0.2011, 0.9347], ["Zr", 0.1542, 0.4808, 0.66], ["O", 0.6884, 0.2521, 0.7868], ["O", 0.1627, 0.6524, 0.6817], ["O", 0.3047, 0.4722, 0.6828], ["O", 0.9785, 0.4885, 0.6378], ["Zn", 0.71, 0.5146, 0.9434], ["O", 0.3867, 0.2445, 0.8715], ["O", 0.8488, 0.018, 0.6805], ["Zn", 0.0118, 0.6764, 0.6579], ["Zr", 0.1527, 0.8242, 0.8774], ["Zn", 0.2157, 0.1686, 0.7699], ["Zr", 0.4755, 0.874, 0.8719], ["O", 0.6639, 0.8212, 0.6395], ["O", 0.7366, 0.6785, 0.9165], ["O", 0.6966, 0.3492, 0.961], ["O", 0.6761, 0.9736, 0.846], ["O", 0.1052, 0.4819, 0.8495], ["O", 0.3335, 0.6408, 0.6381], ["Zr", 0.257, 0.4853, 0.8825], ["Zr", 0.6171, 0.0591, 0.7646], ["O", 0.1715, 0.994, 0.9064], ["O", 0.2212, 0.3311, 0.8528], ["O", 0.3192, 0.174, 0.9602], ["O", 0.1768, 0.8285, 0.6362], ["O", 0.1865, 0.8457, 0.9596], ["Zr", 0.9178, 0.4338, 0.8774], ["Zr", 0.9361, 0.8276, 0.9312], ["O", 0.8318, 0.1637, 0.9616], ["O", 0.5002, 0.4945, 0.6367], ["O", 0.8027, 0.1478, 0.6354], ["O", 0.0593, 0.7247, 0.7368], ["Zn", 0.3237, 0.8295, 0.6626], ["O", 0.6716, 0.3378, 0.6354], ["Zr", 0.5599, 0.2424, 0.8786], ["O", 0.4972, 0.8066, 0.6866], ["Zn", 0.8445, 0.9799, 0.8213], ["O", 0.6644, 0.4461, 0.7473], ["O", 0.4887, 0.0724, 0.85], ["O", 0.911, 0.9874, 0.9091], ["Zn", 0.9075, 0.1713, 0.7085], ["O", 0.0341, 0.4321, 0.7988], ["O", 0.1258, 0.9857, 0.7522], ["Zn", 0.4923, 0.3216, 0.6514], ["Zr", 0.0521, 0.2927, 0.8299], ["O", 0.1778, 0.9784, 0.8494], ["O", 0.0122, 0.5156, 0.9619], ["O", 0.1576, 0.2566, 0.9069], ["Zn", 0.339, 0.3625, 0.9429], ["O", 0.3966, 0.6691, 0.8678], ["O", 0.9778, 0.0861, 0.8523], ["O", 0.9973, 0.9979, 0.9604], ["O", 0.1674, 0.819, 0.7969], ["Zn", 0.5039, 0.2638, 0.7655], ["Zr", 0.9861, 0.8053, 0.7718], ["Zr", 0.8617, 0.8375, 0.6642], ["O", 0.5128, 0.0383, 0.9585], ["Zn", 0.521, 0.4124, 0.7196], ["O", 0.7567, 0.3804, 0.9047], ["Zr", 0.1533, 0.654, 0.9387], ["Zr", 0.3359, 0.0299, 0.9373], ["O", 0.6962, 0.6726, 0.6826], ["Zr", 0.6534, 0.9921, 0.6621], ["O", 0.3608, 0.1508, 0.7937], ["O", 0.8362, 0.769, 0.7409], ["O", 0.3276, 0.1655, 0.6365], ["O", 0.2713, 0.7986, 0.8455], ["O", 0.0355, 0.8697, 0.6829]]}, "structure_after_r2scan": {"lattice_angstrom": [[9.567, 5.524, 0.0], [-9.567, 5.524, 0.0], [0.0, 0.0, 46.964]], "sites_fractional": [["Ga", 0.993, 0.4955, 0.5978], ["Ga", 0.166, 0.8299, 0.5973], ["Ga", 0.9988, 0.9966, 0.5956], ["Ga", 0.1613, 0.3284, 0.5959], ["Ga", 0.3323, 0.6623, 0.5984], ["Ga", 0.3291, 0.1631, 0.5977], ["Ga", 0.4981, 0.4973, 0.5972], ["Ga", 0.6643, 0.8294, 0.5986], ["Ga", 0.4952, 0.9953, 0.5981], ["Ga", 0.6659, 0.3319, 0.5965], ["Ga", 0.8352, 0.6674, 0.5978], ["Ga", 0.8256, 0.1633, 0.5962], ["N", 0.1645, 0.6609, 0.5846], ["N", 0.3319, 0.9977, 0.584], ["N", 0.1647, 0.1646, 0.5831], ["N", 0.3307, 0.496, 0.5839], ["N", 0.4981, 0.8291, 0.5845], ["N", 0.4974, 0.3307, 0.5841], ["N", 0.6661, 0.6651, 0.5845], ["N", 0.829, 0.9963, 0.5839], ["N", 0.6597, 0.1624, 0.5834], ["N", 0.8312, 0.5, 0.5835], ["N", 0.0013, 0.8318, 0.583], ["N", 0.9936, 0.33, 0.5833], ["Ga", 0.1665, 0.6658, 0.5427], ["Ga", 0.3334, 0.9998, 0.5424], ["Ga", 0.1669, 0.1665, 0.5418], ["Ga", 0.3332, 0.4999, 0.5423], ["Ga", 0.4999, 0.8328, 0.5426], ["Ga", 0.4995, 0.3329, 0.5423], ["Ga", 0.667, 0.6669, 0.5426], ["Ga", 0.8323, 0.9992, 0.5422], ["Ga", 0.6653, 0.1659, 0.542], ["Ga", 0.8334, 0.5005, 0.5421], ["Ga", 0.0004, 0.833, 0.5419], ["Ga", 0.999, 0.3333, 0.542], ["N", 0.0, 0.5, 0.5285], ["N", 0.1667, 0.8333, 0.5285], ["N", 0.0, 0.0, 0.5285], ["N", 0.1667, 0.3333, 0.5285], ["N", 0.3333, 0.6667, 0.5285], ["N", 0.3333, 0.1667, 0.5285], ["N", 0.5, 0.5, 0.5285], ["N", 0.6667, 0.8333, 0.5285], ["N", 0.5, 0.0, 0.5285], ["N", 0.6667, 0.3333, 0.5285], ["N", 0.8333, 0.6667, 0.5285], ["N", 0.8333, 0.1667, 0.5285], ["Ga", 0.0, 0.5, 0.4868], ["Ga", 0.1667, 0.8333, 0.4868], ["Ga", 0.0, 0.0, 0.4868], ["Ga", 0.1667, 0.3333, 0.4868], ["Ga", 0.3333, 0.6667, 0.4868], ["Ga", 0.3333, 0.1667, 0.4868], ["Ga", 0.5, 0.5, 0.4868], ["Ga", 0.6667, 0.8333, 0.4868], ["Ga", 0.5, 0.0, 0.4868], ["Ga", 0.6667, 0.3333, 0.4868], ["Ga", 0.8333, 0.6667, 0.4868], ["Ga", 0.8333, 0.1667, 0.4868], ["N", 0.1667, 0.6667, 0.4732], ["N", 0.3333, 1.0, 0.4732], ["N", 0.1667, 0.1667, 0.4732], ["N", 0.3333, 0.5, 0.4732], ["N", 0.5, 0.8333, 0.4732], ["N", 0.5, 0.3333, 0.4732], ["N", 0.6667, 0.6667, 0.4732], ["N", 0.8333, 1.0, 0.4732], ["N", 0.6667, 0.1667, 0.4732], ["N", 0.8333, 0.5, 0.4732], ["N", 0.0, 0.8333, 0.4732], ["N", 1.0, 0.3333, 0.4732], ["Ga", 0.1667, 0.6667, 0.4315], ["Ga", 0.3333, 1.0, 0.4315], ["Ga", 0.1667, 0.1667, 0.4315], ["Ga", 0.3333, 0.5, 0.4315], ["Ga", 0.5, 0.8333, 0.4315], ["Ga", 0.5, 0.3333, 0.4315], ["Ga", 0.6667, 0.6667, 0.4315], ["Ga", 0.8333, 1.0, 0.4315], ["Ga", 0.6667, 0.1667, 0.4315], ["Ga", 0.8333, 0.5, 0.4315], ["Ga", 0.0, 0.8333, 0.4315], ["Ga", 1.0, 0.3333, 0.4315], ["N", 0.0, 0.5, 0.4179], ["N", 0.1667, 0.8333, 0.4179], ["N", 0.0, 0.0, 0.4179], ["N", 0.1667, 0.3333, 0.4179], ["N", 0.3333, 0.6667, 0.4179], ["N", 0.3333, 0.1667, 0.4179], ["N", 0.5, 0.5, 0.4179], ["N", 0.6667, 0.8333, 0.4179], ["N", 0.5, 0.0, 0.4179], ["N", 0.6667, 0.3333, 0.4179], ["N", 0.8333, 0.6667, 0.4179], ["N", 0.8333, 0.1667, 0.4179], ["Ga", 0.0, 0.5, 0.3762], ["Ga", 0.1667, 0.8333, 0.3762], ["Ga", 0.0, 0.0, 0.3762], ["Ga", 0.1667, 0.3333, 0.3762], ["Ga", 0.3333, 0.6667, 0.3762], ["Ga", 0.3333, 0.1667, 0.3762], ["Ga", 0.5, 0.5, 0.3762], ["Ga", 0.6667, 0.8333, 0.3762], ["Ga", 0.5, 0.0, 0.3762], ["Ga", 0.6667, 0.3333, 0.3762], ["Ga", 0.8333, 0.6667, 0.3762], ["Ga", 0.8333, 0.1667, 0.3762], ["N", 0.1667, 0.6667, 0.3626], ["N", 0.3333, 1.0, 0.3626], ["N", 0.1667, 0.1667, 0.3626], ["N", 0.3333, 0.5, 0.3626], ["N", 0.5, 0.8333, 0.3626], ["N", 0.5, 0.3333, 0.3626], ["N", 0.6667, 0.6667, 0.3626], ["N", 0.8333, 1.0, 0.3626], ["N", 0.6667, 0.1667, 0.3626], ["N", 0.8333, 0.5, 0.3626], ["N", 0.0, 0.8333, 0.3626], ["N", 1.0, 0.3333, 0.3626], ["H", 0.3333, 1.0, 0.3409], ["H", 0.1667, 0.1667, 0.3409], ["H", 0.3333, 0.5, 0.3409], ["H", 0.5, 0.8333, 0.3409], ["H", 0.6667, 0.6667, 0.3409], ["H", 0.6667, 0.1667, 0.3409], ["H", 0.8333, 0.5, 0.3409], ["H", 0.0, 0.8333, 0.3409], ["H", 1.0, 0.3333, 0.3409], ["Ga", 0.0015, 0.5031, 0.0008], ["Ga", 0.1719, 0.8369, 0.0002], ["Ga", 0.0022, 0.0009, 0.0004], ["Ga", 0.1667, 0.3355, 0.0011], ["Ga", 0.3372, 0.6708, 0.9971], ["Ga", 0.3333, 0.1716, 0.0002], ["Ga", 0.5066, 0.5047, 0.9991], ["Ga", 0.6687, 0.8346, 0.9995], ["Ga", 0.5044, 0.0055, 0.9981], ["Ga", 0.671, 0.3368, 0.0004], ["Ga", 0.8388, 0.6711, 0.0021], ["Ga", 0.8341, 0.1677, 0.0014], ["N", 0.1721, 0.6704, 0.0134], ["N", 0.3379, 0.0055, 0.013], ["N", 0.1668, 0.1683, 0.0143], ["N", 0.3374, 0.5043, 0.0123], ["N", 0.5016, 0.8375, 0.0123], ["N", 0.5027, 0.3361, 0.0132], ["N", 0.6699, 0.6694, 0.0142], ["N", 0.835, 0.0004, 0.0138], ["N", 0.6681, 0.169, 0.0138], ["N", 0.8359, 0.5028, 0.0145], ["N", 0.0069, 0.838, 0.0141], ["N", 0.0006, 0.3361, 0.0141], ["Ga", 0.1681, 0.6674, 0.0549], ["Ga", 0.3344, 0.0009, 0.0547], ["Ga", 0.1666, 0.1666, 0.0555], ["Ga", 0.3344, 0.5015, 0.0544], ["Ga", 0.4997, 0.8339, 0.0542], ["Ga", 0.5004, 0.3339, 0.0549], ["Ga", 0.6667, 0.6669, 0.0553], ["Ga", 0.8333, 0.9995, 0.0552], ["Ga", 0.6662, 0.1666, 0.0552], ["Ga", 0.8337, 0.5001, 0.0556], ["Ga", 0.0014, 0.8343, 0.0555], ["Ga", 0.0001, 0.3338, 0.0555], ["N", 0.0, 0.5, 0.0689], ["N", 0.1667, 0.8333, 0.0689], ["N", 0.0, 0.0, 0.0689], ["N", 0.1667, 0.3333, 0.0689], ["N", 0.3333, 0.6667, 0.0689], ["N", 0.3333, 0.1667, 0.0689], ["N", 0.5, 0.5, 0.0689], ["N", 0.6667, 0.8333, 0.0689], ["N", 0.5, 0.0, 0.0689], ["N", 0.6667, 0.3333, 0.0689], ["N", 0.8333, 0.6667, 0.0689], ["N", 0.8333, 0.1667, 0.0689], ["Ga", 0.0, 0.5, 0.1106], ["Ga", 0.1667, 0.8333, 0.1106], ["Ga", 0.0, 0.0, 0.1106], ["Ga", 0.1667, 0.3333, 0.1106], ["Ga", 0.3333, 0.6667, 0.1106], ["Ga", 0.3333, 0.1667, 0.1106], ["Ga", 0.5, 0.5, 0.1106], ["Ga", 0.6667, 0.8333, 0.1106], ["Ga", 0.5, 0.0, 0.1106], ["Ga", 0.6667, 0.3333, 0.1106], ["Ga", 0.8333, 0.6667, 0.1106], ["Ga", 0.8333, 0.1667, 0.1106], ["N", 0.1667, 0.6667, 0.1242], ["N", 0.3333, 1.0, 0.1242], ["N", 0.1667, 0.1667, 0.1242], ["N", 0.3333, 0.5, 0.1242], ["N", 0.5, 0.8333, 0.1242], ["N", 0.5, 0.3333, 0.1242], ["N", 0.6667, 0.6667, 0.1242], ["N", 0.8333, 1.0, 0.1242], ["N", 0.6667, 0.1667, 0.1242], ["N", 0.8333, 0.5, 0.1242], ["N", 0.0, 0.8333, 0.1242], ["N", 1.0, 0.3333, 0.1242], ["Ga", 0.1667, 0.6667, 0.1659], ["Ga", 0.3333, 1.0, 0.1659], ["Ga", 0.1667, 0.1667, 0.1659], ["Ga", 0.3333, 0.5, 0.1659], ["Ga", 0.5, 0.8333, 0.1659], ["Ga", 0.5, 0.3333, 0.1659], ["Ga", 0.6667, 0.6667, 0.1659], ["Ga", 0.8333, 1.0, 0.1659], ["Ga", 0.6667, 0.1667, 0.1659], ["Ga", 0.8333, 0.5, 0.1659], ["Ga", 0.0, 0.8333, 0.1659], ["Ga", 1.0, 0.3333, 0.1659], ["N", 0.0, 0.5, 0.1795], ["N", 0.1667, 0.8333, 0.1795], ["N", 0.0, 0.0, 0.1795], ["N", 0.1667, 0.3333, 0.1795], ["N", 0.3333, 0.6667, 0.1795], ["N", 0.3333, 0.1667, 0.1795], ["N", 0.5, 0.5, 0.1795], ["N", 0.6667, 0.8333, 0.1795], ["N", 0.5, 0.0, 0.1795], ["N", 0.6667, 0.3333, 0.1795], ["N", 0.8333, 0.6667, 0.1795], ["N", 0.8333, 0.1667, 0.1795], ["Ga", 0.0, 0.5, 0.2212], ["Ga", 0.1667, 0.8333, 0.2212], ["Ga", 0.0, 0.0, 0.2212], ["Ga", 0.1667, 0.3333, 0.2212], ["Ga", 0.3333, 0.6667, 0.2212], ["Ga", 0.3333, 0.1667, 0.2212], ["Ga", 0.5, 0.5, 0.2212], ["Ga", 0.6667, 0.8333, 0.2212], ["Ga", 0.5, 0.0, 0.2212], ["Ga", 0.6667, 0.3333, 0.2212], ["Ga", 0.8333, 0.6667, 0.2212], ["Ga", 0.8333, 0.1667, 0.2212], ["N", 0.1667, 0.6667, 0.2348], ["N", 0.3333, 1.0, 0.2348], ["N", 0.1667, 0.1667, 0.2348], ["N", 0.3333, 0.5, 0.2348], ["N", 0.5, 0.8333, 0.2348], ["N", 0.5, 0.3333, 0.2348], ["N", 0.6667, 0.6667, 0.2348], ["N", 0.8333, 1.0, 0.2348], ["N", 0.6667, 0.1667, 0.2348], ["N", 0.8333, 0.5, 0.2348], ["N", 0.0, 0.8333, 0.2348], ["N", 1.0, 0.3333, 0.2348], ["H", 0.3333, 1.0, 0.2566], ["H", 0.1667, 0.1667, 0.2566], ["H", 0.3333, 0.5, 0.2566], ["H", 0.5, 0.8333, 0.2566], ["H", 0.6667, 0.6667, 0.2566], ["H", 0.6667, 0.1667, 0.2566], ["H", 0.8333, 0.5, 0.2566], ["H", 0.0, 0.8333, 0.2566], ["H", 1.0, 0.3333, 0.2566], ["O", 0.1121, 0.245, 0.7916], ["Zr", 0.4362, 0.7127, 0.7263], ["O", 0.9182, 0.6091, 0.7934], ["O", 0.5004, 0.1954, 0.9195], ["Zr", 0.0494, 0.5605, 0.7204], ["Zn", 0.7696, 0.6091, 0.7171], ["Zr", 0.183, 0.1472, 0.8743], ["O", 0.7139, 0.3408, 0.8479], ["Zr", 0.6884, 0.1644, 0.827], ["O", 0.0653, 0.2584, 0.7331], ["O", 0.1291, 0.3215, 0.6348], ["Zr", 0.9654, 0.2699, 0.7684], ["O", 0.8704, 0.2478, 0.8562], ["Zr", 0.3223, 0.9882, 0.8174], ["O", 0.8655, 0.6983, 0.6362], ["O", 0.0214, 0.7287, 0.9125], ["Zr", 0.7913, 0.3564, 0.6694], ["Zn", 0.9751, 0.1526, 0.6496], ["Zn", 0.7985, 0.4443, 0.7719], ["Zr", 0.7977, 0.0505, 0.8836], ["O", 0.2366, 0.5776, 0.7351], ["O", 0.6276, 0.0915, 0.8937], ["O", 0.5181, 0.5035, 0.9596], ["O", 0.8801, 0.2182, 0.9111], ["O", 0.8708, 0.5361, 0.6926], ["O", 0.8475, 0.1441, 0.8048], ["O", 0.8688, 0.8808, 0.7918], ["O", 0.3321, 0.6764, 0.9571], ["Zr", 0.5057, 0.6266, 0.6673], ["Zn", 0.4903, 0.1345, 0.7006], ["O", 0.4948, 0.1072, 0.741], ["O", 0.5654, 0.8479, 0.7542], ["O", 0.4961, 0.9719, 0.6375], ["O", 0.5036, 0.5889, 0.717], ["O", 0.9179, 0.4035, 0.7451], ["O", 0.6113, 0.8567, 0.8995], ["O", 0.3464, 0.3034, 0.7414], ["Zn", 0.7671, 0.8854, 0.7568], ["O", 0.3207, 0.8617, 0.9029], ["O", 0.1046, 0.5261, 0.903], ["O", 0.5693, 0.3303, 0.6885], ["O", 0.5072, 0.995, 0.8007], ["Zr", 0.9963, 0.1636, 0.9383], ["O", 0.3163, 0.9742, 0.6895], ["Zn", 0.2034, 0.9993, 0.6575], ["O", 0.8536, 0.6811, 0.9633], ["Zr", 0.5567, 0.6972, 0.929], ["Zn", 0.1605, 0.9171, 0.7177], ["Zn", 0.2519, 0.3922, 0.7233], ["O", 0.9856, 0.6332, 0.8563], ["O", 0.6574, 0.8152, 0.961], ["O", 0.7988, 0.088, 0.7469], ["O", 0.9961, 1.0, 0.6348], ["O", 0.681, 0.156, 0.6872], ["Zr", 0.0762, 0.624, 0.8189], ["O", 0.1528, 0.3139, 0.9622], ["O", 0.3834, 0.5127, 0.9147], ["O", 0.9755, 0.3547, 0.6853], ["Zr", 0.6938, 0.201, 0.9349], ["Zr", 0.1541, 0.4828, 0.6599], ["O", 0.6997, 0.2482, 0.786], ["O", 0.1608, 0.6527, 0.6819], ["O", 0.3046, 0.4775, 0.6832], ["O", 0.9783, 0.489, 0.6378], ["Zn", 0.6957, 0.5106, 0.9437], ["O", 0.3892, 0.2515, 0.8717], ["O", 0.8464, 0.018, 0.6809], ["Zn", 0.0115, 0.6776, 0.6581], ["Zr", 0.1509, 0.8282, 0.8778], ["Zn", 0.2088, 0.1688, 0.7698], ["Zr", 0.4729, 0.876, 0.872], ["O", 0.6634, 0.8231, 0.6396], ["O", 0.7206, 0.6731, 0.9172], ["O", 0.6956, 0.3502, 0.9612], ["O", 0.6712, 0.9733, 0.8464], ["O", 0.0995, 0.4824, 0.8496], ["O", 0.3327, 0.6442, 0.6382], ["Zr", 0.2516, 0.4869, 0.8826], ["Zr", 0.6066, 0.0562, 0.7638], ["O", 0.18, 0.0023, 0.9055], ["O", 0.2179, 0.3334, 0.8531], ["O", 0.3165, 0.1727, 0.9606], ["O", 0.1768, 0.8289, 0.6364], ["O", 0.1941, 0.8485, 0.9602], ["Zr", 0.9139, 0.4361, 0.8768], ["Zr", 0.9178, 0.8197, 0.9315], ["O", 0.8294, 0.1638, 0.9621], ["O", 0.4997, 0.4956, 0.6369], ["O", 0.8031, 0.1505, 0.6357], ["O", 0.0594, 0.7239, 0.7372], ["Zn", 0.3242, 0.8284, 0.6626], ["O", 0.6714, 0.3378, 0.6356], ["Zr", 0.5591, 0.2431, 0.8785], ["O", 0.4972, 0.8085, 0.6865], ["Zn", 0.8495, 0.9787, 0.8219], ["O", 0.6536, 0.4412, 0.7482], ["O", 0.4862, 0.0737, 0.8499], ["O", 0.902, 0.982, 0.9096], ["Zn", 0.901, 0.1683, 0.7093], ["O", 0.0317, 0.4333, 0.799], ["O", 0.1236, 0.9853, 0.7525], ["Zn", 0.4927, 0.3227, 0.6514], ["Zr", 0.0478, 0.2932, 0.83], ["O", 0.1776, 0.9822, 0.8491], ["O", 0.0188, 0.5252, 0.9622], ["O", 0.1537, 0.253, 0.9074], ["Zn", 0.3304, 0.3577, 0.9426], ["O", 0.3922, 0.6702, 0.8689], ["O", 0.9759, 0.0861, 0.8534], ["O", 0.9913, 0.9931, 0.9606], ["O", 0.1629, 0.8198, 0.7973], ["Zn", 0.493, 0.2658, 0.765], ["Zr", 0.9838, 0.8045, 0.7719], ["Zr", 0.8631, 0.8406, 0.664], ["O", 0.5131, 0.0406, 0.9587], ["Zn", 0.5132, 0.4103, 0.7193], ["O", 0.7545, 0.3793, 0.9044], ["Zr", 0.1581, 0.6605, 0.9384], ["Zr", 0.3339, 0.0318, 0.9369], ["O", 0.6974, 0.6755, 0.6823], ["Zr", 0.6529, 0.9934, 0.6622], ["O", 0.3576, 0.153, 0.7938], ["O", 0.8312, 0.7653, 0.7412], ["O", 0.3269, 0.1655, 0.6369], ["O", 0.2695, 0.8018, 0.8458], ["O", 0.0352, 0.8721, 0.6832]]}, "definitions": "The barrier for holes is the channel's valence edge less the insulator's, and that for electrons is the insulator's conduction edge less the channel's. By our own rule, the glass's valence edge passes over one filled level for every 20 anions, which in oxides usually puts it 0.2 to 0.7 eV under the highest, and with nitrogen can put it further. Its conduction edge passes over up to as many empty levels that are spread over fewer than ten atoms.", "run_times": ["r²SCAN and HSE06 on the channel's crystal (4 atoms): 11 s on 16 vCPUs (Intel Xeon).", "melt, quench and vibrations of the glass with PET-MAD, 6 runs (109 atoms): 2,096 to 2,521 s each on 4 vCPUs (AMD EPYC).", "r²SCAN relaxation of the glass in the DFT code, 6 runs (109 atoms): 171 to 1,187 s each on 16 vCPUs (AMD EPYC, Intel Xeon).", "levels of the glass in the DFT code, once with HSE06 and twice with dielectric-dependent PBE0, 6 runs (109 atoms): 314 to 492 s each on 16 vCPUs (AMD EPYC, Intel Xeon).", "melt and quench of the insulator on the channel with PET-MAD, 10 runs (294 atoms): 824 to 2,091 s each on 16 vCPUs (AMD EPYC, Intel Xeon).", "r²SCAN relaxation of the stack in the DFT code, 10 runs (384 atoms): 339 to 1,074 s each on 16 vCPUs (AMD EPYC, Intel Xeon)."]}